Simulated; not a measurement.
{"formula": "Sr6YRh(BO3)6", "space_group": "R-3", "property": "point defect", "of": {"defect": "Tm on Y's site"}, "method": {"name": "r²SCAN supercell at one k-point, searched from several starting structures in PBEsol, corrected for its size, and set against HSE06's band edges, with the 4f electrons of Tm held in the core, as many as Tm³⁺ has", "program": "VASP 6.6.1, with our DFT code for the band edges and the permittivity, and pydefect 0.10.1 for the correction", "known_error": "This sort of defect wasn't checked systematically, but donors' levels deeper than 0.1 eV were 0.4 eV from measured ones on average, and anion vacancies' 0.6 eV; any level at which the 4f shell of Tm gains or loses an electron is missing, and so is any charge that needs one; formation energies were 0.5 eV off for Schottky and Frenkel pairs, nearly all in halides, and a like calculation of neutral oxygen vacancies was 0.8 eV off."}, "notes": ["Charges from +2 to −4 were calculated, in a supercell of 128 atoms whose images lie 12.2 Å apart. There, at one mean-value k-point, away from Γ, VASP relaxed 24 defect structures with PBEsol, and then, with r²SCAN, the best at each charge that the defect held. A relaxation stops, often at its first step in the second functional, once it is predicted to gain under 4 meV more in the first or 8 meV in the second, and that gain is counted. One that runs out of steps may have up to 50 meV left. The size correction (after Kumagai and Oba) uses a static permittivity of 10.1 to 10.3 by axis.", "Each charge's spin was chosen at a k-point that splits degenerate levels, and in PBEsol unless another came close there, so a higher one may be the true one. An electron that might trap itself beside it wasn't sought. Only the nearest neighbours are listed, so longer bonds may be left out.", "The remaining notes are on the crystal's structure and ground state.", "In our tests on compounds of Rh, Ir, Pd, Pt or Au with oxygen or a halogen, the gap in r²SCAN was typically 30 to 50% narrower than HSE06's, which may itself be too wide."], "caution": "Some of these results are doubtful; see the notes after them.", "values": {"stable_charges": null, "transition_levels": null, "formation_energy_with_fermi_level_at_valence_band_top_eV": null, "formation_energy_with_fermi_level_in_mid_gap_eV": null}, "structure": {"cell": {"a": 12.231, "c": 9.116}, "sites": [["Sr", "18f", 0.0427, 0.4708, 0.3034], ["Y", "3a", 0, 0, 0], ["Rh", "3b", 0, 0, 0.5], ["B", "18f", 0.0562, 0.1928, 0.2408], ["O", "18f", 0.0071, 0.2631, 0.1873], ["O", "18f", 0.0322, 0.8726, 0.1534], ["O", "18f", 0.0419, 0.1631, 0.3895]], "relaxed_in": "r²SCAN", "starting_structure": "a calculated one from the Materials Cloud three-dimensional crystals database, as copied in the data set Massive Atomic Diversity"}, "ground_state": {"method": "r²SCAN", "program": "our DFT code", "energy_above_hull_meV_per_atom": 0, "magnetic_order": "none"}, "notes_on_the_results": {"notes": ["The band edges are HSE06's, by our DFT code, 4.4 eV apart. Aligned by the mean electrostatic potential, HSE06's valence-band top lies 1.10 eV below r²SCAN's, and its conduction-band bottom 0.54 eV above r²SCAN's, whose gap is 2.75 eV with the supercell's settings. Unless it is said below, a deep level stays put while those edges move, so its depth changes by that edge's shift.", "The defect's levels aren't settled, since at a charge of +2, −2, −3 and −4 a run didn't finish or didn't settle.", "The study goes on without counting those runs of the defect, so none of the numbers below is settled. That leaves no calculated state at a charge of +2, though one there may be stable. It may lie far lower, so any formation energy below may be far too high, and any charge beyond those that were calculated is a guess. As the Fermi level rises through the gap, the defect's charge goes from +1 to 0, then −1, then −3. (+1/0) lies 0.87 eV above the valence-band top and 3.52 eV below the conduction-band bottom: its hole traps itself on a single Rh (one with 6 O neighbours). That comes from the closed shell's own orbital, counted from the band edge, which avoids the self-interaction that spreads such a carrier. This level moves with that edge, so HSE06's shift is no part of its depth. This study doesn't try the perfect crystal, which may trap a hole as deeply by itself. (0/−1) lies 3.35 eV above the valence-band top and 1.05 eV below the conduction-band bottom. (−1/−3) lies 3.57 eV above the valence-band top and 0.82 eV below the conduction-band bottom. It takes more than one electron at once (negative U), and there the charge −2 lies 1.89 eV higher.", "At a charge of 0, it has 6 O at 2.23 Å, where Y had 6 O at 2.27 Å. At a charge of −1, with one unpaired electron and 84% of the atoms' spin on one Rh, it has 6 O at 2.20 to 2.25 Å, where Y had 6 O at 2.27 Å. At a charge of −3, with one unpaired electron and 84% of the atoms' spin on three Rh, it has 6 O at 2.20 to 2.25 Å, where Y had 6 O at 2.27 Å. At a charge of +1 the defect has the trapped hole. 72% of its orbital is on one Rh, with 13% in all on two O nearby. The Rh's 6 bonds to O, of 2.06 Å, shorten by between 0.02 and 0.08 Å.", "Formation energy, not settled: −0.58 eV with the Fermi level in mid-gap (−1.44 eV at the valence-band top and −3.26 eV at the conduction-band bottom), under the conditions of growth that favour the defect most, with chemical potentials, counted from the elements at 0 K, of −8.09 eV for Tm and −8.39 eV for Y, in equilibrium with elemental Rh, solid Sr₃(BO₃)₂ from the Materials Project, solid Sr₃Rh₁₆O₃₂ from the Materials Project, solid SrB₂O₄ (structure by analogy) and solid TmBO₃ (structure by analogy). Where the energy is below zero, the defect would form until it had moved the Fermi level.", "At a charge of −1 the defect can capture a hole from the valence-band top, which frees 3.35 eV. Its luminescence isn't settled, since its levels aren't, so these numbers are only for information. The atoms then move, by 3.4 amu^½ Å in mass-weighted distance, and give 1.60 eV to phonons, so the emission peaks at 1.74 eV. Of that relaxation, 0.24 eV is the correction for the cell's size, mostly for the ions' polarisation beyond it. The motion and its forces are only those within the cell. By the forces that set off that motion, the phonons' mean energy is 59 meV, and so the Huang–Rhys factor is 27. That makes the band 0.72 eV wide at half its height in the cold, and 0.80 eV at 300 K. The two states' parabolas cross 0.47 eV up, which is the classical barrier to capture without light. Any error in HSE06's gap passes into these energies.", "At a charge of +2, −2, −3 and −4 at least one starting structure didn't settle, or rearranged the whole cell, and is left out. The spin isn't settled, since with three unpaired electrons the charge of −3 lies only about 0.01 eV higher than with one. The 4f electrons of Tm are held in the core, so any band edge, level or trapping that they would bring is left out."]}, "run_times": {"this_property": ["Our DFT code, r²SCAN single point (32 atoms, 3×3×3 k-mesh): 12 s on 4 vCPUs (AMD EPYC).", "Our DFT code, HSE06 single point with band energies (32 atoms, 3×3×3 k-mesh, bands at 2 k-points): 1.7 min on 16 vCPUs (AMD EPYC).", "Our DFT code, r²SCAN single point with band energies (32 atoms, 4×4×4 k-mesh, bands at 4 k-points): 8 s on 16 vCPUs (AMD EPYC).", "Our DFT code, r²SCAN DFPT Γ-point phonons, permittivity and Born charges with their ground state (32 atoms, 54 k-points, further k-points of its own for the field's response): 95 s on 16 vCPUs (AMD EPYC).", "pydefect, finite-size charge corrections, 19 runs: 2 to 3 s each on 4 vCPUs, summing to 45 s.", "Its runs, timed or not, include those on the perfect crystal, and any on an element, but not those behind its hull of competing phases."]}}